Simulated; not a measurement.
{"material": "amorphous Hf₀.₉Si₀.₁O₂ on InAs", "family": "amorphous insulators on silicon, germanium and other cubic channels", "design": {"channel": "InAs", "host": "Hf", "guest": "Si", "share": 0.1, "nitrogen": 0}, "what": "one periodic stack of amorphous Hf₀.₉Si₀.₁O₂ and InAs(001), with two interfaces", "formula": "Hf45In48As40O112Si5", "method": "A stack is periodic, with two abrupt interfaces on InAs(001), and has no native oxide, interlayer, hydrogen or fixed charge. Both of the channel's faces end in In. The insulator has just enough extra anions to take the electrons of the faces' cut bonds. The insulator was melted and quenched between the faces by the learned potential PET-MAD, with every mass set to 25 u, under restraints that keep the channel whole, its back bonds free of anions, the anions apart and the film unpolarised. Then r²SCAN relaxed it for up to about eight steps at one k-point, with the channel's inner planes held, and lined up the two sides by the potentials at their atoms. The insulator's edges are medians over 6 cells of the glass alone, which PET-MAD quenched and r²SCAN relaxed. They are from PBE0 with 1/ε∞ of exact exchange, in one snapshot of PET-MAD's zero-point and 300 K vibrations. The channel's edges are HSE06's at r²SCAN's lattice, with the valence edge raised as spin–orbit coupling raises r²SCAN's. The code is our DFT code, but for the channel's lattice and spin–orbit shift and the glass's ε∞, which are VASP's.", "check_against_measurements": {"summary": "This method failed its check, against internal photoemission from one group on 12 channels and photoemission from seven groups on silicon. Between channels, a change in the insulator's conduction edge over the channel's valence edge was 0.68 eV off (root mean square), where 0.5 was allowed and predicting no change gives 0.70. A change of insulator was 0.69 eV off for electrons, against 0.64, and 0.87 for holes, against 0.92. Without silica, both were about twice as far off as predicting no change. Against internal photoemission, the conduction edges of insulators other than silica lay 0.5 eV too low on silicon, on average, and 0.5 eV too high on germanium. Barriers for holes were 0.7 eV too high on average, and Al₂O₃'s and HfO₂'s on silicon 0.9 to 2.3 eV too high. Nine of the alloy channels weren't compared, SiGe among them. The channel's gap, which the barrier for electrons subtracts, is unchecked, as are the density, the permittivity and the bonds.", "properties": {}}, "caveats": ["The potential feels no long-range field, and it sets where the ions near the interface end up, and so the interface's dipole. Melting eight pairs again in r²SCAN moved their mean barriers by up to 0.7 eV, and the standard errors leave that out.", "A stack has a gap if r²SCAN gives it over 0.3 eV at its one k-point. The others are averaged in, and the mean is unsound if they are the majority.", "By our own rule, a cell is partly crystallised if its cations' strongest Bragg peak is over half a perfect crystal's. Glassy ones have 0.15 to 0.4 of it, and some lie between.", "The hybrid's gaps of these glasses can miss those of real films by about 2 eV either way. Silica's is 9.9 eV against a measured 8.9 (Afanas'ev and Stesmans, 2000)."], "this_stack": {"electron_barrier_ev": 3.381, "hole_barrier_ev": 2.86, "r2scan_gap_at_one_k_point_ev": 1.204}, "mean_of_all_stacks": {"electron_barrier_ev": 3.641, "hole_barrier_ev": 2.602, "percent_with_a_gap": 100.0}, "partly_crystallised": false, "strongest_bragg_peak_of_the_cations": 0.17, "mean_atom_of_the_channel_faces": {"bonds_to_insulator_anions": 2.25, "bonds_to_insulator_cations": 0.062, "bonds_along_the_face": 0.125, "share_with_under_four_bonds": 0.0}, "largest_force_left_ev_angstrom": 0.099, "quench_ps": 13.8, "structure_from_learned_potential": {"lattice_angstrom": [[12.219, 0.0, 0.0], [0.0, 12.219, 0.0], [0.0, 0.0, 32.063]], "sites_fractional": [["In", 0.024, 0.0296, 0.4832], ["In", 0.2326, 0.247, 0.4642], ["In", 0.9981, 0.4793, 0.4754], ["In", 0.2313, 0.7223, 0.4768], ["In", 0.5262, 0.0419, 0.4709], ["In", 0.7359, 0.2659, 0.4852], ["In", 0.5364, 0.5282, 0.4841], ["In", 0.7417, 0.752, 0.4713], ["As", 0.1129, 0.3756, 0.4202], ["As", 0.3771, 0.1334, 0.4222], ["As", 0.1285, 0.8813, 0.435], ["As", 0.3832, 0.622, 0.4327], ["As", 0.628, 0.386, 0.4313], ["As", 0.8704, 0.1314, 0.4373], ["As", 0.6208, 0.8853, 0.4277], ["As", 0.8758, 0.6221, 0.4305], ["In", 0.9884, 0.2404, 0.3801], ["In", 0.2516, 0.9976, 0.3812], ["In", 0.0001, 0.7527, 0.3839], ["In", 0.2548, 0.503, 0.3813], ["In", 0.5048, 0.2606, 0.38], ["In", 0.7561, 0.0044, 0.3826], ["In", 0.4977, 0.7516, 0.3818], ["In", 0.7547, 0.5036, 0.381], ["As", 0.125, 0.125, 0.3335], ["As", 0.375, 0.375, 0.3335], ["As", 0.125, 0.625, 0.3335], ["As", 0.375, 0.875, 0.3335], ["As", 0.625, 0.125, 0.3335], ["As", 0.875, 0.375, 0.3335], ["As", 0.625, 0.625, 0.3335], ["As", 0.875, 0.875, 0.3335], ["In", 0.0, 0.0, 0.2858], ["In", 0.25, 0.25, 0.2858], ["In", 0.0, 0.5, 0.2858], ["In", 0.25, 0.75, 0.2858], ["In", 0.5, 0.0, 0.2858], ["In", 0.75, 0.25, 0.2858], ["In", 0.5, 0.5, 0.2858], ["In", 0.75, 0.75, 0.2858], ["As", 0.125, 0.375, 0.2382], ["As", 0.375, 0.125, 0.2382], ["As", 0.125, 0.875, 0.2382], ["As", 0.375, 0.625, 0.2382], ["As", 0.625, 0.375, 0.2382], ["As", 0.875, 0.125, 0.2382], ["As", 0.625, 0.875, 0.2382], ["As", 0.875, 0.625, 0.2382], ["In", 0.0, 0.25, 0.1905], ["In", 0.25, 0.0, 0.1905], ["In", 0.0, 0.75, 0.1905], ["In", 0.25, 0.5, 0.1905], ["In", 0.5, 0.25, 0.1905], ["In", 0.75, 0.0, 0.1905], ["In", 0.5, 0.75, 0.1905], ["In", 0.75, 0.5, 0.1905], ["As", 0.125, 0.125, 0.1429], ["As", 0.375, 0.375, 0.1429], ["As", 0.125, 0.625, 0.1429], ["As", 0.375, 0.875, 0.1429], ["As", 0.625, 0.125, 0.1429], ["As", 0.875, 0.375, 0.1429], ["As", 0.625, 0.625, 0.1429], ["As", 0.875, 0.875, 0.1429], ["In", 0.0091, 0.9871, 0.0945], ["In", 0.2432, 0.2554, 0.0973], ["In", 0.9957, 0.5017, 0.0955], ["In", 0.2498, 0.7552, 0.0933], ["In", 0.4926, 0.0054, 0.0981], ["In", 0.7427, 0.2637, 0.0955], ["In", 0.498, 0.5059, 0.0956], ["In", 0.7573, 0.749, 0.0935], ["As", 0.1196, 0.3759, 0.0478], ["As", 0.3707, 0.1323, 0.0519], ["As", 0.125, 0.866, 0.0415], ["As", 0.3802, 0.6324, 0.046], ["As", 0.6409, 0.4074, 0.0466], ["As", 0.8729, 0.1264, 0.0541], ["As", 0.6217, 0.8873, 0.0507], ["As", 0.8843, 0.6234, 0.0427], ["In", 0.0126, 0.2208, 0.0061], ["In", 0.2394, 0.0198, 0.0033], ["In", 0.0374, 0.6872, 0.9867], ["In", 0.2615, 0.485, 0.0028], ["In", 0.4914, 0.2807, 0.0173], ["In", 0.7203, 0.0412, 0.0078], ["In", 0.5493, 0.7312, 0.0027], ["In", 0.7371, 0.5614, 0.9853], ["Hf", 0.0907, 0.9888, 0.5986], ["O", 0.1165, 0.6732, 0.586], ["O", 0.4019, 0.125, 0.7208], ["O", 0.5668, 0.2405, 0.6162], ["O", 0.6095, 0.0123, 0.8416], ["O", 0.6376, 0.3771, 0.789], ["Hf", 0.9952, 0.4478, 0.7191], ["O", 0.0591, 0.2308, 0.78], ["Hf", 0.4681, 0.9073, 0.6248], ["O", 0.7768, 0.0329, 0.555], ["O", 0.1156, 0.5994, 0.495], ["Hf", 0.3422, 0.2874, 0.7222], ["Hf", 0.0541, 0.1139, 0.8277], ["O", 0.9298, 0.4062, 0.7781], ["O", 0.0935, 0.0593, 0.8929], ["O", 0.7874, 0.9329, 0.6738], ["O", 0.5059, 0.0995, 0.9038], ["Hf", 0.8719, 0.7872, 0.8355], ["O", 0.0484, 0.8326, 0.8367], ["Hf", 0.7764, 0.5409, 0.6657], ["Si", 0.1701, 0.7757, 0.8468], ["Hf", 0.3309, 0.0415, 0.7705], ["Hf", 0.3041, 0.2511, 0.8382], ["Hf", 0.2767, 0.5377, 0.7402], ["Hf", 0.0888, 0.2632, 0.5621], ["Hf", 0.0759, 0.8819, 0.7725], ["O", 0.8936, 0.6765, 0.6585], ["Hf", 0.5733, 0.4269, 0.7366], ["O", 0.2348, 0.4163, 0.832], ["O", 0.6816, 0.5175, 0.5611], ["O", 0.1764, 0.0074, 0.74], ["O", 0.5059, 0.4147, 0.5376], ["Hf", 0.2995, 0.4335, 0.6287], ["O", 0.165, 0.1661, 0.9808], ["O", 0.5776, 0.3622, 0.919], ["Hf", 0.1386, 0.5342, 0.9075], ["O", 0.2878, 0.2225, 0.7768], ["O", 0.7768, 0.1657, 0.6241], ["O", 0.1557, 0.3828, 0.9318], ["O", 0.913, 0.5562, 0.5814], ["O", 0.9958, 0.5922, 0.9279], ["O", 0.86, 0.3991, 0.503], ["O", 0.9421, 0.7867, 0.77], ["Hf", 0.6389, 0.6771, 0.5737], ["O", 0.7465, 0.7892, 0.5806], ["Hf", 0.1774, 0.5474, 0.5499], ["O", 0.2406, 0.8476, 0.8782], ["Hf", 0.6672, 0.1385, 0.574], ["O", 0.0747, 0.5896, 0.6928], ["Hf", 0.3616, 0.7752, 0.765], ["O", 0.1117, 0.1769, 0.5076], ["O", 0.4311, 0.3571, 0.8428], ["O", 0.3469, 0.9006, 0.5784], ["O", 0.6211, 0.1449, 0.5087], ["O", 0.15, 0.8496, 0.6237], ["O", 0.7238, 0.452, 0.7137], ["O", 0.5568, 0.5853, 0.9675], ["O", 0.3463, 0.6684, 0.7144], ["O", 0.3274, 0.5293, 0.9038], ["O", 0.852, 0.8456, 0.5028], ["O", 0.1305, 0.4663, 0.7601], ["O", 0.2946, 0.9785, 0.9467], ["Hf", 0.4747, 0.4856, 0.9318], ["Hf", 0.2491, 0.0061, 0.8907], ["Hf", 0.3652, 0.5137, 0.8429], ["O", 0.3636, 0.2707, 0.6555], ["O", 0.1688, 0.6491, 0.8604], ["O", 0.6106, 0.2236, 0.8567], ["Hf", 0.0595, 0.1435, 0.7263], ["O", 0.5673, 0.01, 0.6641], ["Hf", 0.5943, 0.3991, 0.5961], ["O", 0.5438, 0.5876, 0.7111], ["O", 0.1516, 0.031, 0.6606], ["O", 0.7113, 0.7393, 0.9729], ["Hf", 0.4717, 0.6484, 0.6539], ["O", 0.2025, 0.2962, 0.6057], ["O", 0.7265, 0.8157, 0.8147], ["O", 0.8749, 0.6181, 0.8225], ["O", 0.6063, 0.1651, 0.9877], ["O", 0.3986, 0.3956, 0.9769], ["Hf", 0.9724, 0.7142, 0.7124], ["O", 0.534, 0.026, 0.5802], ["O", 0.3776, 0.0666, 0.6349], ["Hf", 0.2098, 0.8898, 0.6857], ["O", 0.3852, 0.0117, 0.5039], ["Hf", 0.6087, 0.3875, 0.8504], ["O", 0.1233, 0.2558, 0.8536], ["O", 0.2184, 0.8028, 0.7992], ["O", 0.9994, 0.028, 0.777], ["O", 0.5294, 0.7553, 0.7661], ["O", 0.4942, 0.7387, 0.5967], ["O", 0.4733, 0.4721, 0.6308], ["O", 0.1447, 0.486, 0.6135], ["Hf", 0.8286, 0.4279, 0.5631], ["O", 0.7059, 0.7379, 0.7195], ["O", 0.9906, 0.8851, 0.6962], ["O", 0.3989, 0.4299, 0.7549], ["O", 0.2146, 0.0894, 0.5794], ["O", 0.8272, 0.7071, 0.8899], ["O", 0.0168, 0.4638, 0.8638], ["O", 0.9367, 0.9448, 0.6191], ["O", 0.1369, 0.78, 0.7251], ["Si", 0.534, 0.1131, 0.8543], ["Hf", 0.8884, 0.0764, 0.9081], ["Hf", 0.3761, 0.0642, 0.5589], ["O", 0.8873, 0.576, 0.7336], ["O", 0.4264, 0.1285, 0.8251], ["Hf", 0.5944, 0.898, 0.8003], ["O", 0.0174, 0.9602, 0.5435], ["O", 0.178, 0.6007, 0.9664], ["O", 0.7931, 0.9827, 0.9545], ["Hf", 0.1363, 0.2257, 0.922], ["O", 0.6165, 0.6711, 0.5091], ["O", 0.7076, 0.2976, 0.5545], ["Si", 0.9122, 0.9641, 0.6687], ["O", 0.2198, 0.0501, 0.8231], ["O", 0.7636, 0.4502, 0.8482], ["Hf", 0.8217, 0.8256, 0.9362], ["O", 0.3205, 0.6133, 0.6272], ["O", 0.2724, 0.434, 0.6917], ["O", 0.6318, 0.9728, 0.75], ["O", 0.981, 0.285, 0.7], ["O", 0.3387, 0.8226, 0.6519], ["Hf", 0.8733, 0.5463, 0.8866], ["O", 0.3376, 0.3658, 0.4879], ["O", 0.9778, 0.1933, 0.9417], ["O", 0.9618, 0.8167, 0.9602], ["O", 0.9374, 0.0899, 0.684], ["O", 0.7418, 0.4127, 0.626], ["O", 0.9263, 0.4586, 0.6598], ["O", 0.5378, 0.8008, 0.6697], ["O", 0.3122, 0.4448, 0.5629], ["O", 0.0352, 0.1527, 0.6116], ["Hf", 0.6526, 0.8919, 0.6984], ["O", 0.522, 0.5271, 0.8686], ["Hf", 0.6157, 0.2029, 0.9272], ["O", 0.193, 0.2168, 0.7001], ["Hf", 0.073, 0.3831, 0.8135], ["Hf", 0.8543, 0.8994, 0.5592], ["O", 0.3401, 0.9029, 0.7272], ["O", 0.9116, 0.1335, 0.8522], ["O", 0.5209, 0.2935, 0.7079], ["Hf", 0.4983, 0.1604, 0.6655], ["O", 0.7646, 0.1735, 0.9172], ["O", 0.8654, 0.9148, 0.8822], ["Si", 0.6127, 0.6694, 0.7431], ["Si", 0.3841, 0.357, 0.5341], ["Hf", 0.2379, 0.1641, 0.6402], ["O", 0.2859, 0.6812, 0.5381], ["O", 0.9397, 0.3159, 0.5857], ["O", 0.6429, 0.6133, 0.6354], ["Hf", 0.799, 0.5066, 0.7879], ["O", 0.3394, 0.6175, 0.7948], ["O", 0.0925, 0.4071, 0.5322], ["O", 0.653, 0.5839, 0.7776], ["O", 0.4213, 0.9138, 0.7989], ["O", 0.285, 0.1783, 0.8953], ["Hf", 0.0181, 0.5846, 0.627], ["Hf", 0.9097, 0.2341, 0.6412], ["O", 0.785, 0.492, 0.9324], ["O", 0.384, 0.2337, 0.5525], ["Hf", 0.2697, 0.7551, 0.5958]]}, "structure_after_r2scan": {"lattice_angstrom": [[12.219, 0.0, 0.0], [0.0, 12.219, 0.0], [0.0, 0.0, 32.063]], "sites_fractional": [["In", 0.0208, 0.0191, 0.4811], ["In", 0.2288, 0.2398, 0.4641], ["In", 0.9942, 0.4675, 0.4758], ["In", 0.2271, 0.7093, 0.476], ["In", 0.5219, 0.034, 0.4695], ["In", 0.7326, 0.2578, 0.4853], ["In", 0.5333, 0.5165, 0.4844], ["In", 0.7363, 0.7411, 0.4705], ["As", 0.1118, 0.3701, 0.4197], ["As", 0.3745, 0.1288, 0.4218], ["As", 0.1276, 0.8724, 0.4342], ["As", 0.3827, 0.6146, 0.4325], ["As", 0.6265, 0.3797, 0.431], ["As", 0.8681, 0.1257, 0.437], ["As", 0.619, 0.8782, 0.4272], ["As", 0.8746, 0.6145, 0.4308], ["In", 0.9851, 0.2367, 0.3803], ["In", 0.2485, 0.9933, 0.3813], ["In", 0.9962, 0.7486, 0.3842], ["In", 0.2528, 0.4996, 0.3816], ["In", 0.502, 0.258, 0.3804], ["In", 0.7532, 0.0005, 0.3829], ["In", 0.494, 0.7475, 0.382], ["In", 0.7515, 0.4998, 0.3812], ["As", 0.125, 0.125, 0.3335], ["As", 0.375, 0.375, 0.3335], ["As", 0.125, 0.625, 0.3335], ["As", 0.375, 0.875, 0.3335], ["As", 0.625, 0.125, 0.3335], ["As", 0.875, 0.375, 0.3335], ["As", 0.625, 0.625, 0.3335], ["As", 0.875, 0.875, 0.3335], ["In", 0.0, 0.0, 0.2858], ["In", 0.25, 0.25, 0.2858], ["In", 0.0, 0.5, 0.2858], ["In", 0.25, 0.75, 0.2858], ["In", 0.5, 0.0, 0.2858], ["In", 0.75, 0.25, 0.2858], ["In", 0.5, 0.5, 0.2858], ["In", 0.75, 0.75, 0.2858], ["As", 0.125, 0.375, 0.2382], ["As", 0.375, 0.125, 0.2382], ["As", 0.125, 0.875, 0.2382], ["As", 0.375, 0.625, 0.2382], ["As", 0.625, 0.375, 0.2382], ["As", 0.875, 0.125, 0.2382], ["As", 0.625, 0.875, 0.2382], ["As", 0.875, 0.625, 0.2382], ["In", 0.0, 0.25, 0.1905], ["In", 0.25, 0.0, 0.1905], ["In", 0.0, 0.75, 0.1905], ["In", 0.25, 0.5, 0.1905], ["In", 0.5, 0.25, 0.1905], ["In", 0.75, 0.0, 0.1905], ["In", 0.5, 0.75, 0.1905], ["In", 0.75, 0.5, 0.1905], ["As", 0.125, 0.125, 0.1429], ["As", 0.375, 0.375, 0.1429], ["As", 0.125, 0.625, 0.1429], ["As", 0.375, 0.875, 0.1429], ["As", 0.625, 0.125, 0.1429], ["As", 0.875, 0.375, 0.1429], ["As", 0.625, 0.625, 0.1429], ["As", 0.875, 0.875, 0.1429], ["In", 0.0088, 0.987, 0.0942], ["In", 0.2461, 0.2511, 0.0962], ["In", 0.9992, 0.4979, 0.0949], ["In", 0.2487, 0.7554, 0.0932], ["In", 0.4962, 0.0012, 0.0969], ["In", 0.7457, 0.2598, 0.0953], ["In", 0.5006, 0.5033, 0.0948], ["In", 0.7589, 0.7469, 0.0928], ["As", 0.1202, 0.37, 0.0461], ["As", 0.3682, 0.1221, 0.05], ["As", 0.1155, 0.8572, 0.0414], ["As", 0.384, 0.634, 0.0456], ["As", 0.6405, 0.3988, 0.0454], ["As", 0.8718, 0.1232, 0.0518], ["As", 0.6236, 0.8807, 0.0483], ["As", 0.8789, 0.6129, 0.0423], ["In", 0.0094, 0.2181, 0.0026], ["In", 0.2325, 0.0069, 0.0027], ["In", 0.0309, 0.661, 0.9841], ["In", 0.2693, 0.4821, 0.0056], ["In", 0.4923, 0.2687, 0.0167], ["In", 0.7231, 0.0327, 0.0046], ["In", 0.5518, 0.7251, 0.9988], ["In", 0.7317, 0.5461, 0.984], ["Hf", 0.0895, 0.9723, 0.5949], ["O", 0.116, 0.6561, 0.5849], ["O", 0.3979, 0.1032, 0.7197], ["O", 0.5633, 0.2246, 0.615], ["O", 0.6048, 0.9986, 0.837], ["O", 0.6277, 0.3616, 0.7879], ["Hf", 0.9909, 0.4287, 0.7174], ["O", 0.0516, 0.21, 0.7772], ["Hf", 0.4637, 0.8899, 0.624], ["O", 0.7734, 0.02, 0.5517], ["O", 0.1133, 0.5863, 0.494], ["Hf", 0.3365, 0.2648, 0.7208], ["Hf", 0.0452, 0.0937, 0.8246], ["O", 0.9244, 0.3865, 0.7758], ["O", 0.0837, 0.037, 0.8895], ["O", 0.7928, 0.9011, 0.6731], ["O", 0.5018, 0.0766, 0.9017], ["Hf", 0.8705, 0.766, 0.833], ["O", 0.0535, 0.7929, 0.8373], ["Hf", 0.7736, 0.5334, 0.6675], ["Si", 0.1779, 0.7443, 0.8461], ["Hf", 0.3254, 0.0186, 0.7681], ["Hf", 0.2993, 0.2368, 0.8363], ["Hf", 0.271, 0.5177, 0.7372], ["Hf", 0.0842, 0.2495, 0.5612], ["Hf", 0.0852, 0.8646, 0.7754], ["O", 0.8953, 0.6625, 0.6582], ["Hf", 0.5671, 0.4054, 0.7347], ["O", 0.2274, 0.3979, 0.8305], ["O", 0.6793, 0.5046, 0.5598], ["O", 0.171, 0.988, 0.736], ["O", 0.5049, 0.4005, 0.5372], ["Hf", 0.295, 0.4148, 0.6276], ["O", 0.1579, 0.151, 0.9794], ["O", 0.5716, 0.3466, 0.9171], ["Hf", 0.1367, 0.5071, 0.907], ["O", 0.2798, 0.1989, 0.776], ["O", 0.772, 0.1471, 0.6225], ["O", 0.1459, 0.356, 0.9282], ["O", 0.916, 0.5424, 0.5788], ["O", 0.9943, 0.5703, 0.9257], ["O", 0.8564, 0.3873, 0.5031], ["O", 0.9443, 0.7762, 0.7693], ["Hf", 0.6344, 0.6632, 0.5733], ["O", 0.7417, 0.7766, 0.5771], ["Hf", 0.1763, 0.5314, 0.549], ["O", 0.2437, 0.8179, 0.8786], ["Hf", 0.6628, 0.1236, 0.5722], ["O", 0.0759, 0.5717, 0.6928], ["Hf", 0.3629, 0.7538, 0.7617], ["O", 0.1072, 0.1653, 0.5061], ["O", 0.4224, 0.3447, 0.8405], ["O", 0.3459, 0.8841, 0.5764], ["O", 0.6172, 0.136, 0.5071], ["O", 0.1478, 0.8336, 0.6201], ["O", 0.7209, 0.4371, 0.7144], ["O", 0.5527, 0.5749, 0.9656], ["O", 0.3447, 0.6462, 0.7105], ["O", 0.321, 0.5027, 0.9059], ["O", 0.8504, 0.8358, 0.4992], ["O", 0.1262, 0.4443, 0.7586], ["O", 0.274, 0.9633, 0.9445], ["Hf", 0.4715, 0.471, 0.9313], ["Hf", 0.2386, 0.9795, 0.8873], ["Hf", 0.3516, 0.5019, 0.8434], ["O", 0.3618, 0.2506, 0.6548], ["O", 0.1896, 0.6151, 0.8574], ["O", 0.5956, 0.2086, 0.8541], ["Hf", 0.0541, 0.1224, 0.7241], ["O", 0.57, 0.99, 0.6623], ["Hf", 0.5927, 0.3846, 0.5965], ["O", 0.5399, 0.5658, 0.7095], ["O", 0.1483, 0.0132, 0.6572], ["O", 0.7135, 0.7243, 0.9705], ["Hf", 0.4646, 0.6308, 0.6534], ["O", 0.2006, 0.2774, 0.6044], ["O", 0.7236, 0.795, 0.8134], ["O", 0.8705, 0.5985, 0.8198], ["O", 0.603, 0.1526, 0.9851], ["O", 0.3985, 0.3842, 0.9779], ["Hf", 0.9741, 0.6976, 0.7129], ["O", 0.5318, 0.0105, 0.5784], ["O", 0.3772, 0.0477, 0.634], ["Hf", 0.1987, 0.8704, 0.6834], ["O", 0.3824, 0.9937, 0.5016], ["Hf", 0.5984, 0.3738, 0.849], ["O", 0.1186, 0.2335, 0.8503], ["O", 0.2263, 0.7751, 0.7993], ["O", 0.9952, 0.0053, 0.7742], ["O", 0.5317, 0.741, 0.7603], ["O", 0.4878, 0.7215, 0.5955], ["O", 0.4694, 0.4538, 0.6308], ["O", 0.1404, 0.4677, 0.6119], ["Hf", 0.8256, 0.416, 0.5638], ["O", 0.7062, 0.7068, 0.7134], ["O", 0.0011, 0.8609, 0.6889], ["O", 0.3937, 0.4075, 0.7504], ["O", 0.2145, 0.0724, 0.5773], ["O", 0.8283, 0.6882, 0.8884], ["O", 0.0125, 0.4455, 0.8613], ["O", 0.934, 0.9284, 0.615], ["O", 0.136, 0.7614, 0.7272], ["Si", 0.5255, 0.0939, 0.8519], ["Hf", 0.8837, 0.0589, 0.905], ["Hf", 0.3747, 0.0459, 0.5566], ["O", 0.885, 0.5591, 0.732], ["O", 0.414, 0.1047, 0.8242], ["Hf", 0.5945, 0.88, 0.7975], ["O", 0.0148, 0.9455, 0.5401], ["O", 0.1741, 0.5778, 0.9652], ["O", 0.7993, 0.9658, 0.9532], ["Hf", 0.1314, 0.1994, 0.9195], ["O", 0.6127, 0.6597, 0.5082], ["O", 0.7057, 0.284, 0.5542], ["Si", 0.9144, 0.9397, 0.6651], ["O", 0.1989, 0.0034, 0.8177], ["O", 0.7558, 0.4334, 0.8467], ["Hf", 0.8256, 0.8082, 0.934], ["O", 0.3161, 0.5939, 0.6246], ["O", 0.2636, 0.4122, 0.6898], ["O", 0.6375, 0.9503, 0.7472], ["O", 0.977, 0.2654, 0.697], ["O", 0.3337, 0.8043, 0.6502], ["Hf", 0.869, 0.5269, 0.8845], ["O", 0.3394, 0.3566, 0.486], ["O", 0.9716, 0.176, 0.9386], ["O", 0.9663, 0.7949, 0.9568], ["O", 0.9352, 0.0659, 0.681], ["O", 0.7387, 0.4032, 0.6258], ["O", 0.9217, 0.4478, 0.659], ["O", 0.5331, 0.7825, 0.6684], ["O", 0.3096, 0.4262, 0.5617], ["O", 0.0306, 0.1336, 0.6077], ["Hf", 0.6528, 0.8692, 0.6958], ["O", 0.5109, 0.5134, 0.8673], ["Hf", 0.6079, 0.1857, 0.9243], ["O", 0.1889, 0.1958, 0.6983], ["Hf", 0.0662, 0.3626, 0.8113], ["Hf", 0.8509, 0.8867, 0.5562], ["O", 0.3318, 0.881, 0.7252], ["O", 0.9031, 0.116, 0.8487], ["O", 0.5205, 0.2697, 0.7069], ["Hf", 0.498, 0.1408, 0.6644], ["O", 0.755, 0.1516, 0.9137], ["O", 0.8657, 0.8957, 0.8792], ["Si", 0.6118, 0.6478, 0.7402], ["Si", 0.3838, 0.3419, 0.5325], ["Hf", 0.237, 0.1448, 0.6386], ["O", 0.2852, 0.6636, 0.5362], ["O", 0.9364, 0.3012, 0.5856], ["O", 0.6396, 0.5985, 0.6342], ["Hf", 0.7923, 0.4858, 0.786], ["O", 0.342, 0.5939, 0.7905], ["O", 0.09, 0.3925, 0.5306], ["O", 0.65, 0.5695, 0.7771], ["O", 0.4215, 0.8934, 0.7954], ["O", 0.2773, 0.1507, 0.8904], ["Hf", 0.0162, 0.5693, 0.6261], ["Hf", 0.9068, 0.2113, 0.6392], ["O", 0.7823, 0.4753, 0.9314], ["O", 0.3827, 0.2166, 0.5488], ["Hf", 0.2691, 0.7378, 0.5939]]}, "definitions": "The barrier for holes is the channel's valence edge less the insulator's, and that for electrons is the insulator's conduction edge less the channel's. By our own rule, the glass's valence edge passes over one filled level for every 20 anions, which in oxides usually puts it 0.2 to 0.7 eV under the highest, and with nitrogen can put it further. Its conduction edge passes over up to as many empty levels that are spread over fewer than ten atoms.", "run_times": ["r²SCAN and HSE06 on the channel's crystal in our DFT code (8 atoms): 52 s on 16 vCPUs (AMD EPYC).", "melt, quench and vibrations of the glass with PET-MAD, 6 runs (99 atoms): 1,576 to 2,757 s each on 4 vCPUs (AMD EPYC).", "r²SCAN relaxation of the glass in our DFT code, 6 runs (99 atoms): 158 to 299 s each on 16 vCPUs (AMD EPYC, Intel Xeon).", "levels of the glass in our DFT code, once with HSE06 and twice with dielectric-dependent PBE0, 6 runs (99 atoms): 419 to 753 s each on 16 vCPUs (AMD EPYC, Intel Xeon).", "melt and quench of the insulator on the channel with PET-MAD, 10 runs (250 atoms): 681 to 1,716 s each on 16 vCPUs (AMD EPYC, Intel Xeon).", "r²SCAN relaxation of the stack in our DFT code, 10 runs (250 atoms): 409 to 1,880 s each on 16 vCPUs (AMD EPYC, Intel Xeon)."]}